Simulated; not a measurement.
{"formula": "Ba2SrSc2O6", "space_group": "I4/mmm", "property": "Bader charges", "method": {"name": "r²SCAN, with Bader's analysis of the density", "program": "our DFT code", "known_error": "In our tests on over 100 crystals, our DFT code's and VASP's mean charges of an element differed by 0.01 e in the median, and by about 0.3 e at most, in perchlorates, where our DFT code's match a calculation with all the electrons."}, "notes": ["A Bader charge is not an oxidation state: in a salt it's usually smaller, and in an alloy it also counts how the atoms share the space.", "Our own script averages the atoms' charges, and gives any maximum of the density on a bond between two like atoms of a non-metal or metalloid to those atoms.", "The remaining notes are on the crystal's structure and ground state.", "The gap in r²SCAN is typically 20 to 30% too narrow, by our tests."], "structure": {"cell": {"a": 4.109, "c": 20.813}, "sites": [["Ba", "4e", 0, 0, 0.1801], ["Sr", "2a", 0, 0, 0], ["Sc", "4e", 0, 0, 0.4031], ["O", "4e", 0, 0, 0.3082], ["O", "8g", 0, 0.5, 0.079]], "relaxed_in": "r²SCAN", "starting_structure": "a calculated one from the Open Quantum Materials Database"}, "values": {"mean_charges_e": {"Ba": 1.52, "Sr": 1.59, "Sc": 1.99, "O": -1.44}, "mean_basin_volumes_Å3": {"Ba": 23.9, "Sr": 16.2, "Sc": 9.3, "O": 15.5}}, "ground_state": {"method": "r²SCAN", "program": "our DFT code", "energy_above_hull_meV_per_atom": 0, "magnetic_order": "none"}, "run_times": {"this_property": ["Our DFT code, r²SCAN single point with Bader charges (11 atoms, 243 k-points): 11 s on 4 vCPUs (AMD EPYC)."]}}